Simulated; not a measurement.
{"formula": "Ca2ZnO3", "space_group": "Immm", "property": "Seebeck coefficient against doping and temperature", "of": {"carriers": "electrons"}, "method": {"name": "Boltzmann equation at a constant relaxation time, on HSE06's bands with spin–orbit coupling, as our own script fitted them to its levels and r²SCAN's", "program": "The DFT code and BoltzTraP2 26.3.1", "known_error": "In our only tests with gaps over 1 eV in r²SCAN, on three oxides and TiCoSb, whose gaps reach 2.2 eV, it fell short of all 14 measured coefficients, typically by a third."}, "notes": ["BoltzTraP2 interpolated the bands from 677 k-points that symmetry leaves distinct, and misses further points near the edges by about 1 meV.", "Each mass is that of one parabolic band with as many electrons and the same conductivity or Seebeck coefficient.", "The values without an axis are for grains of all orientations side by side.", "While one sign of carrier conducts, the coefficient depends on how the relaxation time changes with energy, and not on its length. The second set of values has scattering in proportion to the density of states, which in doped crystals missed measurements by more, nearly always falling short, and sometimes had the wrong sign.", "The highest power factor is sought among the dopings of 10¹⁷ to 10²¹ per cm³ that give the coefficient the carriers' own sign, and leave the Fermi level within 0.5 eV of the gap.", "Doping only moves the Fermi level in the static crystal's bands, which is crude at 10²¹ per cm³. Phonon drag and polarons are left out, and whether the crystal can be so doped or so heated isn't calculated.", "The remaining notes are on the crystal's structure and ground state.", "The gap in r²SCAN is typically 20 to 30% too narrow, by our tests."], "caution": "Some of these results are doubtful; see the notes after them.", "values": {"net_doping_per_cm3": [1e+18, 1e+19, 1e+20, 1e+21], "seebeck_coefficient_microvolt_per_K": {"300 K": [-366, -179, -53, null], "600 K": [-456, -263, -99, null], "900 K": [-510, -315, -138, null]}, "seebeck_coefficient_with_scattering_by_density_of_states_microvolt_per_K": {"300 K": [-316, -137, -31, null], "600 K": [-406, -215, -64, null], "900 K": [-458, -264, -94, null]}, "seebeck_coefficient_by_axis_microvolt_per_K": {"a": {"300 K": [-366, -179, -53, null], "600 K": [-456, -262, -99, null], "900 K": [-510, -314, -138, null]}, "b": {"300 K": [-366, -180, -54, null], "600 K": [-458, -264, -101, null], "900 K": [-513, -317, -140, null]}, "c": {"300 K": [-365, -178, -52, null], "600 K": [-455, -261, -98, null], "900 K": [-508, -312, -135, null]}}, "conductivity_over_relaxation_time_1e18_per_ohm_m_s": {"300 K": [0.075, 0.74, 6.9, null], "600 K": [0.072, 0.71, 6.7, null], "900 K": [0.069, 0.69, 6.6, null]}, "conductivity_over_relaxation_time_by_axis_1e18_per_ohm_m_s": {"a": {"300 K": [0.082, 0.81, 7.5, null], "600 K": [0.079, 0.78, 7.4, null], "900 K": [0.076, 0.76, 7.2, null]}, "b": {"300 K": [0.072, 0.71, 6.7, null], "600 K": [0.07, 0.69, 6.6, null], "900 K": [0.068, 0.68, 6.5, null]}, "c": {"300 K": [0.07, 0.69, 6.3, null], "600 K": [0.067, 0.66, 6.2, null], "900 K": [0.064, 0.63, 6.0, null]}}, "fermi_level_above_the_conduction_band_bottom_eV": {"300 K": [-0.04, 0.03, 0.2, null], "600 K": [-0.14, -0.02, 0.19, null], "900 K": [-0.27, -0.08, 0.17, null]}, "conductivity_mass_in_electron_masses": {"300 K": [0.38, 0.38, 0.41, null], "600 K": [0.39, 0.4, 0.42, null], "900 K": [0.41, 0.41, 0.43, null]}, "seebeck_mass_in_electron_masses": {"300 K": [0.37, 0.37, 0.38, null], "600 K": [0.38, 0.38, 0.39, null], "900 K": [0.38, 0.38, 0.39, null]}, "highest_power_factor_over_relaxation_time_1e10_W_per_m_K2_s": {"300 K": 2.5, "600 K": 6.9, "900 K": 12}, "doping_at_that_power_factor_per_cm3": {"300 K": 2e+19, "600 K": 5e+19, "900 K": 1e+20}, "seebeck_coefficient_at_that_power_factor_microvolt_per_K": {"300 K": -129, "600 K": -136, "900 K": -135}, "gap_of_these_bands_eV": 4.45}, "structure": {"cell": {"a": 3.251, "b": 4.703, "c": 9.702}, "sites": [["Ca", "4i", 0, 0, 0.3353], ["Zn", "2a", 0, 0, 0], ["O", "2d", 0.5, 0, 0.5], ["O", "4j", 0.5, 0, 0.1529]], "relaxed_in": "r²SCAN", "starting_structure": "a calculated one from the Alexandria database"}, "ground_state": {"method": "r²SCAN", "program": "dft", "energy_above_hull_meV_per_atom": 90, "magnetic_order": "none"}, "notes_on_the_results": {"notes": ["The bands are r²SCAN's, corrected by a fit to HSE06's own levels at 72 k-points. Near the edges the fit misses a point that is left out of it by about 3 meV, on average.", "The bands have a gap of 4.45 eV, against a gap of 3.46 eV in r²SCAN with spin–orbit coupling.", "Within 0.3 eV of their bottom, the conduction bands have minima at Γ (one valley).", "A null Seebeck coefficient at one doping is where the Fermi level would lie over 0.5 eV beyond the gap, which wasn't calculated.", "The remaining notes are on the crystal's structure and ground state.", "The crystal's relaxation began in space group C2/m with 6 atoms in the primitive cell, and ended within 0.03 Å of the higher symmetry of space group Immm."]}, "run_times": {"this_property": ["r²SCAN+SOC single point with band energies, 6 runs (6 atoms, 128 k-points): from 5 s (bands at 95 k-points) to 12 s (bands at 151 k-points) on 16 vCPUs, summing to 53 s.", "r²SCAN+SOC single point with band energies (6 atoms, 128 k-points, bands at 24 k-points): 12 s on 4 vCPUs (Intel Xeon).", "Gaussian-process model of a hybrid's correction to the bands, 3 runs: 2 s each on 4 vCPUs (AMD EPYC), summing to 6 s.", "HSE06+SOC single point with band energies, 2 runs (6 atoms, 75 k-points, light settings): 25 s (bands at 28 k-points) and 33 s (bands at 20 k-points) on 16 vCPUs.", "BoltzTraP2, band interpolation and Boltzmann transport (6 atoms, 6 bands, 677 irreducible k-points): 12 s on 4 vCPUs (AMD EPYC).", "BoltzTraP2, band interpolation and search for valleys (6 atoms, 6 bands, 677 irreducible k-points): 9 s on 4 vCPUs (AMD EPYC).", "Together these used 32 vCPU-minutes."]}}